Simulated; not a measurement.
{"formula": "VW2MnB4", "space_group": "Pmm2", "property": "magnetocrystalline anisotropy and orbital moments", "method": {"name": "r²SCAN with spin–orbit coupling, in the projected form, by second variation, summed by tetrahedra", "program": "dft", "known_error": "On 20 ferromagnetic metals in our tests, given their measured structures and orders, it had the measured easy direction for 16 and the anisotropy constant within a factor of two for 10, but another order can reverse its sign. r²SCAN has no unique form for spins that can tilt. On 60 random magnets with small cells, in the DFT code but with smearing, older PAW data and coarser k-meshes, the spin–orbit part in its multicollinear form, which we trust less, differed from the projected form's by a median of 21%, and had the other sign for 6. In the projected form, second variation came within 10% of self-consistent runs for 56 of the 58 of those that had both."}, "notes": ["The anisotropy field is 2K/M, the magnetic hardness is √(K/μ₀M²), and the bound on the energy product is for a coercivity as large as that field.", "With so heavy an element, second variation can be a third off a self-consistent result.", "The anisotropy is for 0 K, and includes the dipolar energy. We haven't tested the orbital moments against measurements.", "An element's sites are numbered as they come in the structure.", "The remaining notes are on the crystal's structure and ground state.", "r²SCAN can give a metal moments that are too large, or that the real one lacks, and can choose the wrong order."], "values": {"anisotropy_constant_MJ_per_m3": 1.34, "anisotropy_energy_meV_per_magnetic_atom": 0.64, "easy_axis": "a", "hard_axis": "c", "direction_is_clear_of_the_k_point_error": true, "anisotropy_field_T": 8.3, "magnetic_hardness_parameter": 3.2, "bound_on_the_energy_product_kJ_per_m3": 33, "spin_magnetisation_T": 0.41, "orbital_moments_μB": {"spins along a": {"V": 0.001, "W1": -0.018, "W2": -0.003, "Mn": 0.053}, "spins along b": {"V": 0.015, "W1": -0.014, "W2": 0.0, "Mn": 0.061}}}, "structure": {"cell": {"a": 3.025, "b": 3.112, "c": 8.174}, "sites": [["V", "1a", 0, 0, 0], ["W", "1b", 0, 0.5, 0.4871], ["W", "1d", 0.5, 0.5, 0.7913], ["Mn", "1c", 0.5, 0, 0.2735], ["B", "1a", 0, 0, 0.7023], ["B", "1b", 0, 0.5, 0.2031], ["B", "1c", 0.5, 0, 0.5721], ["B", "1d", 0.5, 0.5, 0.0794]], "relaxed_in": "r²SCAN", "starting_structure": "a calculated one, made by putting other elements into a structure from the Materials Project or the Crystallography Open Database and relaxing it with the learned potential PET-OMat"}, "ground_state": {"method": "r²SCAN", "program": "dft", "energy_above_hull_meV_per_atom": 18, "magnetic_order": "ferromagnetic"}, "notes_on_the_results": {"notes": ["Spin–orbit coupling is added to the collinear state by second variation. In r²SCAN the spin moments within atomic spheres are Mn 2.58, B2 −0.05 μB.", "The easiest direction is a. Spins along b cost 0.64 meV per magnetic atom more, and along c, the hardest, 0.89. The barrier between the first two is K = 1.34 MJ/m³, to within about 0.12 from the k-points and how they are summed.", "In meV per magnetic atom, the energy along b less that along a is made of +0.71 from spin–orbit coupling in second variation with smearing, −0.07 from removing the smearing and +0.00 from the dipolar fields between the atoms (without a sample's shape). Half the change in each element's spin–orbit energy is V −0.05, W +0.70, Mn −0.01, B +0.00. That splits what two elements cause together equally between them, and would add up to the first part if second order were exact.", "Orbital moments are means over a site's atoms, projected on orthogonalised (Löwdin) atomic orbitals, in second variation, and positive where parallel to the atom's spin.", "The dipolar part is summed over the spin density of the run without spin–orbit coupling. It leaves out each atom's field on itself, taking an atom to be all the points that lie nearest to it.", "In its projected form, r²SCAN sees the spin density only along the direction that is being tested, so a tilt of the spins away from that direction has no exchange field.", "The finest k-mesh has 13,122 points. The directions' energies are summed on it by tetrahedra, which have no smearing but converge more slowly with the k-mesh. The density, the spin and orbital moments and the elements' shares have a Gaussian smearing of 0.1 eV. The PAW data and the cutoff, of 528 eV, are the defaults of the DFT code."]}, "run_times": {"this_property": ["r²SCAN single point (8 atoms, 486 k-points, spin-polarised): 39 s on 4 vCPUs (Intel Xeon).", "NumPy and SciPy, dipolar sum over the spin density: 5 s on 4 vCPUs (Intel Xeon).", "r²SCAN single point with force-theorem magnetic anisotropy, continued from the converged state, 2 runs (8 atoms, 486 k-points, spin-polarised): 6.4 min (3,888-point k-mesh for the non-self-consistent bands) and 17 min (13,122-point k-mesh for the non-self-consistent bands) on 4 vCPUs (Intel Xeon).", "Together these used 95 vCPU-minutes."]}}